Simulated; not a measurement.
{"formula": "Ca3Ni4In2", "space_group": "C2/m", "property": "relaxed structure and formation energy", "method": {"name": "r²SCAN", "program": "dft", "known_error": "On alloys and other crystals with few anions or none in our tests, it missed measured formation enthalpies by 0.05 eV per atom and volumes by 1.5% on average. Its competing phases and elements may have used any of our builds. Put on one zero, their energies agreed within 0.13 meV per atom in nine of ten, but about one magnetic run in fifty ended in another state."}, "notes": ["A learned potential took the relaxation's first steps, and DFT finished it. No distortion of lower symmetry was looked for, except any that an order of spins or orbitals brings, so the crystal may be unstable against one.", "The hull is built from a list of measured and predicted phases of these elements, in the same method. Most of those were relaxed by a learned potential and then loosely by DFT, which in a few left the potential's cell as it was.", "In our tests the cohesive energies of 22 transition metals missed by 0.4 eV per atom on average, and a compound carries its elements' errors in proportion.", "The states at the Fermi level are averaged over about 0.1 eV.", "A label such as Ca1 counts that element's sites, in the structure's order.", "The formation energy is relative to fcc Ca, ferromagnetic fcc Ni and tetragonal In.", "Our list of phases has no other structure of this formula, so none was compared."], "values": {"formation_energy_eV_per_atom": -0.24, "energy_above_hull_meV_per_atom": 72, "cohesive_energy_eV_per_atom": 3.54, "band_gap_eV": 0.0, "states_at_fermi_level_per_eV_per_atom": 0.68, "unenhanced_sommerfeld_coefficient_mJ_per_K2_per_mol_of_atoms": 1.6, "density_g_per_cm3": 5.3, "volume_Å3_per_atom": 20.37, "magnetic_order": "none", "dimensions_of_bonding": 3, "is_polar": false, "nearest_neighbours_Å": {"Ni–Ni": 2.44, "Ni–In": 2.54, "Ca–Ni": 2.81}, "neighbours": {"Ca1": "8 Ni (2 at 2.81, 4 at 3.30 and 2 at 3.39 Å, the nearest two 180° apart) and 6 In (2 at 3.55 and 4 at 3.58 Å)", "Ca2": "6 Ni at 2.99 to 3.06 Å, 4 In (1 at 3.19, 1 at 3.25 and 2 at 3.34 Å) and 3 Ca (1 at 3.56 and 2 at 3.66 Å)", "Ni1": "2 Ni at 2.44 and 2.82 Å, 2 In at 2.60 Å and 6 Ca at 3.02 to 3.39 Å", "Ni2": "3 Ni (2 at 2.53 and 1 at 2.82 Å), 3 In (2 at 2.54 and 1 at 2.56 Å) and 4 Ca (1 at 2.81, 1 at 2.99 and 2 at 3.30 Å)", "In": "5 Ni (2 at 2.54, 1 at 2.56 and 2 at 2.60 Å) and 7 Ca at 3.19 to 3.58 Å [distorted icosahedron]"}, "lowest_mixture_of_other_formulas": [{"formula": "Ca2Ni7", "space_group": "R-3m", "share_of_atoms": 0.5, "formation_energy_eV_per_atom": -0.105, "structure_is_from": "the Materials Project"}, {"formula": "CaIn", "space_group": "I4/mmm", "share_of_atoms": 0.444, "formation_energy_eV_per_atom": -0.586, "structure_is_from": "the Materials Project"}, {"formula": "Ni", "share_of_atoms": 0.056}], "energy_above_that_mixture_meV_per_atom": 72}, "structure": {"cell": {"a": 10.322, "b": 4.282, "c": 8.412, "beta": 99.53}, "sites": [["Ca", "2a", 0, 0, 0], ["Ca", "4i", 0.3731, 0, 0.6197], ["Ni", "4i", 0.0798, 0, 0.6245], ["Ni", "4i", 0.2541, 0, 0.9205], ["In", "4i", 0.3222, 0, 0.2277]], "relaxed_in": "r²SCAN", "before_relaxation": {"source": "a calculated one from the Open Quantum Materials Database", "space_group": "C2/m", "cell": {"a": 10.274, "b": 4.311, "c": 8.449, "beta": 99.28}, "sites": [["Ca", "2a", 0, 0, 0], ["Ca", "4i", 0.3741, 0, 0.6194], ["Ni", "4i", 0.0803, 0, 0.6239], ["Ni", "4i", 0.2589, 0, 0.9196], ["In", "4i", 0.3186, 0, 0.2291]]}}, "notes_on_the_results": {"notes": ["No lower state came from starting with parallel or opposed spins."]}, "run_times": {"relaxation_and_ground_state": ["The learned potential PET-OMat, first guess at the structure, which DFT may not use (9 atoms): 9 s on 4 vCPUs (AMD EPYC).", "r²SCAN single point, 2 runs (9 atoms): 15 s (200 k-points, light settings) and 21 s (60 k-points, spin-polarised) on 4 vCPUs (AMD EPYC).", "r²SCAN single point, 9 runs: from 9 s (9 atoms, 200 k-points, spin-polarised, light settings) to 18 s (18 atoms, 100 k-points, spin-polarised, light settings) on 16 vCPUs (AMD EPYC), summing to 2.0 min.", "r²SCAN relaxation (9 atoms, 225 k-points, 5 steps): 17 s on 16 vCPUs (AMD EPYC).", "r²SCAN single point with band energies (9 atoms, 240 k-points, bands at 348 k-points): 24 s on 16 vCPUs (AMD EPYC).", "Together these used 45 vCPU-minutes."]}}